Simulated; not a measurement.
{"formula": "CdSe", "space_group": "P6_3mc", "property": "the electronic and static permittivities, Born charges and optical vibrations at Γ", "method": {"name": "the dielectric response, starting from the crystal as relaxed in HSEsol", "program": "our DFT code", "run_in": "HSEsol", "as_run": ["Our DFT code calculated the response to a field and the vibrations at Γ by perturbation theory in HSEsol, for the relaxed crystal."], "by_quantity": ["birefringence: HSEsol, of the electrons alone, at long wavelengths; in size", "refractive index: HSEsol, of the electrons alone, at long wavelengths"], "in_general": "Perturbation theory gives the electronic permittivity and, except in most magnets, the Born charges. Where it can't take the ground state's functional, another stands in. Harmonic vibrations give the ions' part. Against measurements, r²SCAN's electronic permittivity was typically 5% off (HSE06's 2%), at worst 31% high or 66% low, and the top frequency 3%. Across 120 crystals, r²SCAN's static permittivity was typically 4% off below 20, and 21% above. Our DFT code gives the electrons' response and force constants. A repeat uses VASP. Our own scripts take slopes where runs give only forces or Berry phases, impose symmetry and sum rules, find the modes, and apply Gonze and Lee's formulas."}, "notes": ["Our DFT code calculated the response to a field and the vibrations at Γ by perturbation theory in HSEsol, for the relaxed crystal."], "structure": {"cell": {"a": 4.296, "c": 6.999}, "sites": [["Cd", "2b", "1/3", "2/3", 0], ["Se", "2b", "1/3", "2/3", 0.376]], "relaxed_in": "HSEsol", "starting_structure": "a measured one from the Crystallography Open Database"}, "values": {"electronic_permittivity": 6.13, "static_permittivity": 9.2, "refractive_index": 2.476, "birefringence": 0.021, "lowest_optical_vibration_at_Γ_in_cm⁻¹": 36, "highest_vibration_at_Γ_without_the_longitudinal_shift_in_cm⁻¹": 191, "highest_vibration_at_Γ_with_the_longitudinal_shift_in_cm⁻¹": 210}, "notes_on_the_results": {"notes": ["Electronic permittivity ε∞, with the ions held: 6.09 in the plane of a and b and 6.20 along c, with a mean of 6.13. Well below the gap and above the vibrations, the mean gives a refractive index of 2.476, and the birefringence is 0.021, with the higher index for a field along c.", "Born charges in e, as means over directions: Cd +2.18, Se −2.18. For a shift and a field along c they are +2.24 and −2.24.", "Static permittivity, with the ions free and the cell held: 9.03 in the plane of a and b and 9.56 along c, with a mean of 9.21. Of the 3.08 that the ions add to the mean, 1.95 comes from the vibration at 173 cm⁻¹ (kinetic energy 59% Se and 41% Cd) and 1.12 from that at 168 cm⁻¹ (59% Se and 41% Cd). The polar vibrations' mean frequency, weighted by what each adds and taken over inverse squares, is 171 cm⁻¹.", "Optical vibrations at Γ, without the longitudinal shift, in cm⁻¹: 36 (×2), 126, 168*, 173* (×2), 176 (×2), 191. Those marked * are infrared-active. The lowest one's kinetic energy is 65% Cd and 35% Se, and the highest one's 87% Se and 13% Cd. With the field that a long polar wave brings, the highest frequency in any direction is 210 cm⁻¹, and that vibration's kinetic energy is 59% Se and 41% Cd."]}, "run_times": {"this_calculation": ["Our DFT code, HSEsol DFPT Γ-point phonons with their ground state (4 atoms, 245 k-points): 3.2 min on 32 vCPUs (Intel Xeon).", "Our DFT code, HSEsol single point (4 atoms, 100 k-points): 12 s on 16 vCPUs (Intel Xeon).", "Our DFT code, HSEsol DFPT permittivity and Born charges with their ground state (4 atoms, 100 k-points, 600-point non-uniform k-mesh for the field's response in a reduced basis, 18-point k-mesh for the exact exchange in that response): 8.0 min on 16 vCPUs (Intel Xeon).", "Together these used 3.9 vCPU-hours."]}}